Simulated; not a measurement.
{"material": "Ir(001) on OsB₂(110) (ruthenium diboride structure)", "family": "metal films on borides", "design": {"metal": "Ir(001)", "substrate": "OsB2(110)"}, "interface": "Ir(001) on OsB₂(110) (ruthenium diboride structure)", "metal_structure": "fcc", "model": "A clean film on a clean face, at 0 K. It is strained to a common cell with at least six of its atoms to a layer, and never to a smaller one or a multiple of that, even where the two lattices match, so it usually meets the face at many different sites. The work of adhesion is the work to part them, or twice the metal's surface energy if that is less. The contact angle follows from it by the Young–Dupré equation.", "method": "r²SCAN+rVV10 with PAW at 450 eV, in the DFT code. The learned potential PET-MAD searched for the face's reconstruction and the film's placing, and DFT relaxed the lowest that it found, with the ceramic's lower half held and the film's outer layers rigid. There is no dipole correction. Each material's crystal and surface energy, and an insulator's band edges, were calculated once beforehand, and aren't among this design's timed runs.", "check_against_measurements": {"summary": "The work of adhesion was compared with published wetting, mostly read at second hand (Samsonov 1973, Passerone 2006 and 2007, and others). Nearly all is of liquid drops, whose works were divided by 0.78, the median ratio of the liquids' measured tensions to the calculated surface energies. On 18 pairs, changes were 1.21 J/m² off, against 1.36 for predicting none. All 18 were calculated to wet fully, though 13 were measured at over 90°, perhaps on oxidised faces. Each value is then twice the metal's surface energy, whatever the substrate. With one disputed pair, Cu on TiB₂, the method is no better than predicting no change. The height is unchecked. Those pairs are all on TiB₂, ZrB₂ and HfB₂, so the other borides are unchecked, as are films of Sb, Bi and compounds.", "properties": {"work of adhesion": {"bar": "missed, with an error in a change of 1.21 J/m² where at most 0.45 was allowed, and 55% of signs right where 80% were needed", "least_change_taken_as_resolved": "1.3 J/m²"}}}, "work_of_adhesion_J_per_m2": 5.06, "work_to_part_J_per_m2": 5.06, "work_to_part_before_sides_relax_J_per_m2": 5.47, "work_to_part_by_PET_MAD_J_per_m2": 4.15, "given_back_as_sides_relax_J_per_m2": {"film": 0.13, "ceramic": 0.29}, "contact_angle_degrees": 65, "metal_surface_energy_J_per_m2": 3.55, "ceramic_surface_energy_mean_of_both_faces_J_per_m2": 2.48, "first_layer_above_highest_ceramic_atom_angstrom": 1.81, "first_layer_to_nearest_ceramic_atom": {"Ir–B": {"least_angstrom": 2.04, "mean_angstrom": 2.24, "film_atoms": 6, "film_atoms_near_the_least": 4, "near_means_within_angstrom": 0.35}, "Ir–Os": {"least_angstrom": 2.76, "mean_angstrom": 2.86, "film_atoms": 6, "film_atoms_near_the_least": 6, "near_means_within_angstrom": 0.35}}, "in_the_top_angstrom_of_a_cell_of_the_bare_face": "4 B and 2 Os", "area_angstrom2": 44.7, "film_principal_strains": [0.0115, 0.0011], "angle_as_laid_between_film_shortest_in_plane_bond_and_face_shortest_repeat_degrees": 0.0, "k_mesh": [5, 3, 1], "crystals": ["OsB₂ is indexed in Pmmn, with a = 2.871 Å, b = 4.674 Å, c = 4.071 Å, as DFT relaxed it. It started from the Crystallography Open Database's entry 1510804, which PET-MAD relaxed first."], "structure_relaxed_by_PET_MAD": {"cell_angstrom": [[-5.485, 0.0, 0.0], [0.0, -8.143, 0.0], [0.0, 0.0, 26.851]], "elements": ["B", "B", "B", "B", "Os", "Os", "Os", "Os", "B", "B", "B", "B", "B", "B", "B", "B", "Os", "Os", "Os", "Os", "B", "B", "B", "B", "B", "B", "B", "B", "Os", "Os", "Os", "Os", "B", "B", "B", "B", "B", "B", "B", "B", "Os", "Os", "Os", "Os", "B", "B", "B", "B", "Ir", "Ir", "Ir", "Ir", "Ir", "Ir", "Ir", "Ir", "Ir", "Ir", "Ir", "Ir", "Ir", "Ir", "Ir", "Ir", "Ir", "Ir", "Ir", "Ir", "Ir", "Ir", "Ir", "Ir"], "positions_angstrom": [[-1.711, -2.596, 5.5], [-1.711, -6.668, 5.5], [-4.453, -1.476, 5.5], [-4.453, -5.548, 5.5], [-2.544, -0.624, 5.966], [-2.544, -4.695, 5.966], [-5.286, -3.449, 5.967], [-5.286, -7.52, 5.967], [-0.574, -1.456, 6.246], [-0.574, -5.528, 6.246], [-3.316, -2.616, 6.247], [-3.316, -6.688, 6.247], [-0.205, -2.594, 7.864], [-0.205, -6.666, 7.864], [-2.948, -1.477, 7.864], [-2.948, -5.548, 7.864], [-0.978, -0.621, 8.377], [-0.978, -4.693, 8.377], [-3.72, -3.449, 8.376], [-3.72, -7.521, 8.376], [-4.494, -1.471, 8.829], [-4.494, -5.542, 8.829], [-1.752, -2.6, 8.829], [-1.752, -6.672, 8.829], [-4.178, -2.592, 10.32], [-4.154, -6.667, 10.341], [-1.435, -1.477, 10.321], [-1.412, -5.544, 10.341], [-4.97, -0.624, 10.793], [-4.921, -4.703, 10.845], [-2.232, -3.449, 10.793], [-2.18, -7.512, 10.845], [-2.996, -1.478, 11.265], [-2.963, -5.538, 11.32], [-0.255, -2.592, 11.268], [-0.222, -6.674, 11.323], [-2.64, -2.596, 12.782], [-2.603, -6.667, 12.818], [-5.381, -1.474, 12.782], [-5.344, -5.544, 12.819], [-3.415, -0.604, 13.174], [-3.362, -4.687, 13.328], [-0.675, -3.467, 13.177], [-0.622, -7.526, 13.334], [-1.484, -1.512, 13.742], [-1.42, -5.521, 13.711], [-4.228, -2.556, 13.749], [-4.164, -6.691, 13.709], [-7.376, -11.547, 15.626], [-7.378, -8.833, 15.583], [-7.329, -14.236, 15.642], [-10.124, -11.539, 15.584], [-10.117, -8.828, 15.624], [-10.07, -14.279, 15.64], [-8.762, -12.905, 17.487], [-8.755, -10.177, 17.501], [-8.777, -7.48, 17.568], [-6.035, -12.889, 17.568], [-6.013, -10.194, 17.501], [-6.018, -7.468, 17.488], [-7.404, -11.542, 19.434], [-7.404, -8.828, 19.434], [-7.404, -14.256, 19.434], [-10.146, -11.542, 19.434], [-10.146, -8.828, 19.434], [-10.146, -14.256, 19.434], [-8.775, -12.899, 21.351], [-8.775, -10.185, 21.351], [-8.775, -7.471, 21.351], [-6.032, -12.899, 21.351], [-6.032, -10.185, 21.351], [-6.032, -7.471, 21.351]]}, "structure_relaxed_by_DFT": {"cell_angstrom": [[-5.485, 0.0, 0.0], [0.0, -8.143, 0.0], [0.0, 0.0, 26.851]], "elements": ["B", "B", "B", "B", "Os", "Os", "Os", "Os", "B", "B", "B", "B", "B", "B", "B", "B", "Os", "Os", "Os", "Os", "B", "B", "B", "B", "B", "B", "B", "B", "Os", "Os", "Os", "Os", "B", "B", "B", "B", "B", "B", "B", "B", "Os", "Os", "Os", "Os", "B", "B", "B", "B", "Ir", "Ir", "Ir", "Ir", "Ir", "Ir", "Ir", "Ir", "Ir", "Ir", "Ir", "Ir", "Ir", "Ir", "Ir", "Ir", "Ir", "Ir", "Ir", "Ir", "Ir", "Ir", "Ir", "Ir"], "positions_angstrom": [[-1.711, -2.596, 5.5], [-1.711, -6.668, 5.5], [-4.453, -1.476, 5.5], [-4.453, -5.548, 5.5], [-2.544, -0.624, 5.966], [-2.544, -4.695, 5.966], [-5.286, -3.449, 5.967], [-5.286, -7.52, 5.967], [-0.574, -1.456, 6.246], [-0.574, -5.528, 6.246], [-3.316, -2.616, 6.247], [-3.316, -6.688, 6.247], [-0.205, -2.594, 7.864], [-0.205, -6.666, 7.864], [-2.948, -1.477, 7.864], [-2.948, -5.548, 7.864], [-0.978, -0.621, 8.377], [-0.978, -4.693, 8.377], [-3.72, -3.449, 8.376], [-3.72, -7.521, 8.376], [-4.494, -1.471, 8.829], [-4.494, -5.542, 8.829], [-1.752, -2.6, 8.829], [-1.752, -6.672, 8.829], [-4.17, -2.587, 10.304], [-4.159, -6.657, 10.327], [-1.427, -1.485, 10.304], [-1.416, -5.557, 10.327], [-4.96, -0.617, 10.773], [-4.924, -4.691, 10.832], [-2.217, -3.454, 10.774], [-2.18, -7.523, 10.832], [-2.976, -1.489, 11.26], [-2.956, -5.545, 11.309], [-0.232, -2.582, 11.26], [-0.214, -6.67, 11.312], [-2.638, -2.605, 12.785], [-2.602, -6.66, 12.821], [-5.38, -1.464, 12.785], [-5.346, -5.552, 12.821], [-3.398, -0.61, 13.126], [-3.367, -4.679, 13.315], [-0.655, -3.46, 13.127], [-0.624, -7.531, 13.326], [-1.464, -1.545, 13.753], [-1.408, -5.501, 13.721], [-4.207, -2.522, 13.757], [-4.148, -6.708, 13.717], [-7.43, -11.545, 15.561], [-7.41, -8.815, 15.538], [-7.384, -14.242, 15.613], [-10.154, -11.553, 15.537], [-10.172, -8.824, 15.561], [-10.126, -14.27, 15.613], [-8.791, -12.918, 17.446], [-8.798, -10.16, 17.432], [-8.83, -7.488, 17.51], [-6.087, -12.882, 17.509], [-6.055, -10.209, 17.431], [-6.048, -7.452, 17.448], [-7.44, -11.542, 19.367], [-7.44, -8.828, 19.367], [-7.44, -14.256, 19.367], [-10.183, -11.542, 19.367], [-10.183, -8.828, 19.367], [-10.183, -14.256, 19.367], [-8.812, -12.899, 21.284], [-8.812, -10.185, 21.284], [-8.812, -7.471, 21.284], [-6.069, -12.899, 21.284], [-6.069, -10.185, 21.284], [-6.069, -7.471, 21.284]]}, "notes_on_the_results": {"warnings": ["The ceramic itself would cleave for less than the work of adhesion, at 4.95 J/m²."]}, "run_times": ["search of a film's placings with PET-MAD (72 atoms): 57 s on 16 vCPUs (AMD EPYC).", "r²SCAN+rVV10 relaxation of a slab, 5 runs (24 to 72 atoms): 40 to 168 s each on 16 vCPUs (Intel Xeon)."]}